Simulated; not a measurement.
{"material": "amorphous Ge₁₁Si₅Te₆₈Se₁₆", "family": "infrared chalcogenide glasses", "design": {"base": "Te", "second": "Ge", "second_percent": 11, "third": "Se", "third_percent": 16, "fourth": "Si", "fourth_percent": 5}, "nominal_atomic_percent": {"Ge": 11.0, "Se": 16.0, "Si": 5.0, "Te": 68.0}, "method": "One cell of this glass, which learned potentials quenched from the melt and DFT then relaxed. One cell's values scatter about the glass's. The melts were cooled under a load, which was chosen to bring six trial glasses near their measured densities. So fast a quench leaves more disorder than a real glass has, and the composition may really crystallise or unmix. VASP then calculated the cells in r²SCAN+rVV10 at one k-point, without spin. A cell counts as relaxed if no force is over 0.15 eV/Å. A learned potential proposes how the ions follow a strain or a field, and directions in which it slides are pinned. That can leave one cell's modulus a fifth too high. The moduli are Voigt's averages, an upper bound. Neighbours are counted within 0.4 Å of the sum of their covalent radii but not across four-membered rings, and their means are over the atoms. The mean bond length averages each kind of bond's median. The formation energy is from the elements' crystals and molecules, whose runs had their own cutoff and k-meshes, with no correction. The electrons' responses are plain r²SCAN's. The spectrum is of independent electrons on a finer mesh, with the empty bands raised by HSE06's shift. Tauc's line is fitted where α is 100,000 to 400,000 per cm. The index is at 1550 nm, from that spectrum alone. The index leaves out the defects' absorption, below the Tauc gap or under 0.25 eV in r²SCAN. A nearly gapless cell's index can be a fifth from the others'.", "check_against_measurements": {"summary": "Against measurements on chalcogenide films and glasses, this method's mean error, and its root-mean-square error in a change, were: density 3% low and 4% (32 cases, and 1 with no value); Young's modulus 14% low and 20% (32 cases); index 7% high and 11% (18 cases); dielectric constant κ 4% high and 24% (8 cases, and 2 with no value); Tauc gap 22% low and 29% (27 cases). Over amorphous materials of all sorts, they were 1% high and 2% for 50 bond lengths, and 1% high and 13% for 53 coordination numbers. Between like materials the Tauc gap did no better than predicting no change. There were too few cases to judge dielectric constant κ. No formation energy or thermal conductivity was compared.", "properties": {"density": {"bar": "met", "least_change_taken_as_resolved": "10%"}, "Young's modulus": {"bar": "missed, with an error in a change of 20%, against a bar of 13% and 44% for predicting no change", "least_change_taken_as_resolved": "22%"}, "refractive index": {"bar": "missed, with an error in a change of 11%, against a bar of 3.5% and 22% for predicting no change", "least_change_taken_as_resolved": "13%"}, "mean bond length": {"bar": "missed, with an error in a change of 2.7% among films, against a bar of 2% and 22% for predicting no change", "least_change_taken_as_resolved": "4%"}, "mean coordination number": {"bar": "missed, with an error in a change of 13% (15% among films), against a bar of 10% and 69% for predicting no change", "least_change_taken_as_resolved": "17%"}}, "failed": {"Tauc gap, between like materials": "an error in a change of 29%, against a bar of 9% and 24% for predicting no change"}}, "atoms_in_the_cell": {"Ge": 11, "Se": 16, "Si": 5, "Te": 68}, "density_g_per_cm3": 5.193, "youngs_modulus_gpa": 18.232, "mean_coordination": 2.4, "mean_bond_length_angstrom": 2.628, "formation_energy_ev_per_atom": 0.002, "bulk_modulus_gpa": 13.354, "shear_modulus_gpa": 7.164, "failures": [], "structure_from_the_learned_potential": {"cubic_cell_side_angstrom": 15.074, "positions_angstrom": {"Ge": [[1.882, 13.616, 5.66], [0.874, 8.433, 13.093], [6.362, 2.686, 10.842], [12.173, 5.216, 0.131], [12.739, 0.494, 7.139], [7.501, 9.487, 7.768], [5.578, 8.491, 10.607], [9.331, 15.031, 4.579], [12.816, 3.348, 12.205], [6.776, 11.576, 12.422], [11.45, 3.25, 9.333]], "Se": [[4.853, 10.665, 11.364], [1.736, 10.392, 9.167], [15.047, 7.446, 11.121], [9.571, 6.174, 5.026], [5.473, 8.374, 8.248], [6.059, 4.25, 9.066], [9.268, 3.49, 8.392], [11.844, 1.527, 10.966], [11.57, 3.122, 14.233], [4.224, 4.383, 5.99], [0.749, 10.719, 12.427], [7.099, 0.623, 9.768], [11.994, 5.02, 2.507], [3.552, 12.696, 7.108], [8.5, 4.06, 2.088], [2.332, 3.926, 9.265]], "Si": [[9.854, 5.758, 2.847], [4.161, 3.452, 8.054], [6.609, 4.745, 3.215], [0.028, 9.67, 10.51], [8.554, 1.341, 8.084]], "Te": [[8.215, 3.466, 12.502], [12.663, 10.057, 3.527], [2.739, 13.457, 13.131], [10.255, 12.821, 5.693], [9.79, 7.972, 1.617], [9.771, 0.555, 0.525], [13.189, 3.014, 7.426], [7.395, 12.042, 8.408], [6.676, 11.919, 4.965], [3.638, 6.793, 10.958], [12.029, 5.369, 10.717], [0.176, 3.373, 3.744], [7.406, 9.968, 14.404], [14.75, 5.5, 14.918], [2.032, 1.13, 5.942], [9.816, 11.391, 14.941], [0.728, 15.052, 1.653], [0.313, 3.121, 12.452], [4.214, 0.894, 7.714], [14.238, 11.48, 1.694], [3.225, 7.372, 13.614], [1.825, 5.445, 3.153], [4.65, 3.995, 14.426], [10.469, 14.765, 8.335], [2.699, 6.969, 6.866], [5.603, 11.822, 1.4], [7.333, 0.968, 5.909], [4.929, 2.84, 3.201], [4.11, 2.299, 12.23], [8.784, 14.976, 13.022], [1.339, 9.385, 6.825], [11.605, 10.577, 12.869], [12.067, 13.162, 11.983], [10.348, 11.633, 3.152], [8.025, 7.846, 11.353], [2.775, 14.87, 10.51], [13.123, 8.229, 7.779], [14.358, 2.394, 1.31], [9.476, 8.119, 8.723], [12.836, 10.373, 9.793], [12.189, 13.398, 1.012], [5.98, 2.025, 0.755], [13.094, 0.06, 4.567], [2.25, 12.674, 3.241], [7.849, 9.392, 5.202], [6.811, 5.746, 13.039], [6.135, 14.06, 13.159], [4.444, 8.12, 3.48], [0.078, 7.634, 3.797], [14.606, 12.502, 6.036], [13.559, 6.254, 5.574], [2.891, 0.338, 15.055], [6.027, 6.704, 1.709], [0.688, 5.127, 7.427], [11.045, 1.807, 3.881], [10.505, 6.986, 14.235], [14.424, 8.297, 0.096], [4.168, 10.685, 5.677], [4.694, 13.972, 3.188], [14.142, 13.772, 8.445], [2.384, 8.684, 1.714], [10.933, 9.352, 6.484], [8.142, 14.157, 2.34], [8.789, 11.688, 10.734], [0.257, 0.855, 10.62], [3.341, 11.088, 0.182], [6.999, 5.352, 5.616], [13.767, 14.189, 13.903]]}}, "structure_relaxed_by_dft": {"cubic_cell_side_angstrom": 15.153, "positions_angstrom": {"Ge": [[2.023, 13.8, 5.627], [0.837, 8.591, 13.202], [6.515, 2.918, 10.803], [12.24, 5.265, 0.111], [12.866, 0.483, 7.23], [7.45, 9.675, 7.7], [5.496, 8.731, 10.629], [9.354, 0.005, 4.684], [12.577, 3.433, 12.277], [6.942, 11.582, 12.47], [11.418, 3.323, 9.334]], "Se": [[4.891, 10.898, 11.461], [1.766, 10.47, 9.17], [15.061, 7.614, 11.237], [9.574, 6.358, 4.962], [5.439, 8.541, 8.252], [6.081, 4.424, 9.013], [9.378, 3.462, 8.112], [11.489, 1.651, 11.068], [11.504, 3.178, 14.369], [4.245, 4.428, 5.941], [0.811, 10.86, 12.435], [7.257, 0.769, 9.937], [12.093, 5.051, 2.476], [3.597, 12.828, 7.173], [8.626, 4.021, 2.089], [2.335, 4.045, 9.23]], "Si": [[9.918, 5.776, 2.815], [4.206, 3.55, 8.034], [6.691, 4.718, 3.119], [0.052, 9.802, 10.532], [8.628, 1.307, 8.129]], "Te": [[8.374, 3.894, 12.327], [12.578, 10.0, 3.849], [2.681, 13.63, 13.525], [10.346, 12.952, 5.744], [9.855, 7.971, 1.598], [10.134, 0.301, 0.746], [13.415, 2.96, 7.733], [7.308, 12.212, 8.457], [6.558, 12.164, 4.938], [3.626, 6.97, 10.994], [11.963, 5.459, 10.728], [0.017, 3.249, 3.909], [7.618, 9.698, 14.244], [14.781, 5.514, 14.674], [2.317, 1.224, 5.937], [10.27, 11.343, 15.041], [0.575, 15.07, 1.575], [0.003, 3.163, 12.414], [4.298, 0.988, 7.945], [14.431, 11.192, 1.823], [3.149, 7.396, 13.663], [1.62, 5.356, 3.251], [4.822, 3.911, 14.442], [10.577, 14.806, 8.381], [2.7, 7.07, 6.753], [6.357, 10.968, 1.292], [7.27, 0.811, 6.052], [5.062, 2.762, 3.148], [4.33, 2.365, 12.188], [8.69, 0.14, 13.446], [1.339, 9.51, 6.804], [11.751, 10.592, 12.628], [11.889, 13.272, 12.011], [10.364, 11.569, 3.251], [7.938, 8.027, 11.372], [2.286, 14.816, 11.038], [13.171, 8.098, 7.747], [14.158, 2.173, 1.532], [9.42, 8.205, 8.501], [12.945, 10.453, 9.747], [12.371, 13.062, 1.012], [6.199, 1.959, 0.725], [13.156, 0.182, 4.643], [2.616, 12.72, 3.293], [7.764, 9.598, 5.111], [6.729, 5.936, 13.01], [6.348, 13.909, 13.606], [4.469, 7.931, 3.491], [14.917, 7.459, 3.676], [14.796, 12.728, 5.905], [13.396, 6.172, 5.579], [2.851, 0.568, 0.154], [6.01, 6.615, 1.572], [0.741, 5.221, 7.443], [11.047, 1.947, 4.291], [10.555, 6.997, 14.283], [14.447, 8.328, 0.145], [4.145, 10.797, 5.752], [4.91, 14.07, 3.07], [14.531, 13.992, 8.382], [2.509, 8.775, 1.801], [11.099, 9.549, 6.576], [8.275, 14.226, 2.412], [8.858, 11.801, 10.663], [14.825, 0.535, 11.193], [3.827, 10.956, 0.346], [7.019, 5.43, 5.515], [13.753, 14.166, 13.875]]}}, "run_times": ["melt and quench on a learned NEP in LAMMPS, and an anneal on PET-MAD-S 1.6, 6 runs (100 atoms): 645 to 1,289 s each on 4 vCPUs (AMD EPYC, Intel Xeon).", "r²SCAN+rVV10 relaxation in VASP, 6 runs (100 atoms): 1,452 to 3,169 s each on 16 vCPUs (AMD EPYC, Intel Xeon).", "r²SCAN response to a field in VASP, with no result, 2 runs: 108 to 248 s each on 16 vCPUs (AMD EPYC).", "r²SCAN+rVV10 elastic constants in VASP, 6 runs (100 atoms): 1,220 to 1,655 s each on 16 vCPUs (AMD EPYC, Intel Xeon).", "HSE06 levels in VASP, 4 runs (100 atoms): 247 to 334 s each on 16 vCPUs (AMD EPYC).", "r²SCAN optical spectrum in VASP, 4 runs (100 atoms): 827 to 1,310 s each on 16 vCPUs (AMD EPYC).", "r²SCAN response to a field in VASP, 2 runs (100 atoms): 1,619 to 3,864 s each on 16 vCPUs (Intel Xeon).", "r²SCAN+rVV10 force constants in VASP, 2 runs (100 atoms): 648 to 854 s each on 16 vCPUs (AMD EPYC, Intel Xeon)."]}